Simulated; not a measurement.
{"formula": "C10H14CdN8O2", "space_group": "P-1", "property": "electric field gradients and quadrupole couplings", "method": {"name": "r²SCAN+rVV10", "program": "dft", "known_error": "In our tests on 74 crystals, 83 quadrupole couplings of various elements lay typically 10% from the measured ones, and within 25% four times in five, though small ones can be far off."}, "notes": ["The gradients are for atoms at rest. Vzz is the tensor's principal value of largest size. A coupling is the size of eQVzz/h, for the isotope's tabulated quadrupole moment Q (Stone, IAEA, INDC(NDS)-0833, 2021). A site's number counts its element's sites in the structure's order.", "Our tests had no ²H, and no ¹⁴N in a molecule. Where water or a CH₃, NH₃ or NH₄ group turns, a measured coupling is an average, and can be far smaller.", "The remaining notes are on the crystal's structure and ground state.", "The gap in r²SCAN+rVV10 is typically 20 to 30% too narrow, by our tests."], "caution": "Some of these results are doubtful; see the notes after them.", "structure": {"cell": {"a": 6.325, "b": 7.507, "c": 8.085, "alpha": 98.9, "beta": 104.1, "gamma": 104.77}, "sites": [["Cd", "1a", 0, 0, 0], ["C", "2i", 0.1452, 0.8107, 0.5404], ["C", "2i", 0.2047, 0.6296, 0.9028], ["C", "2i", 0.2535, 0.3365, 0.8645], ["C", "2i", 0.457, 0.1235, 0.2981], ["C", "2i", 0.4018, 0.6794, 0.4057], ["O", "2i", 0.258, 0.1322, 0.2764], ["N", "2i", 0.1627, 0.762, 0.9663], ["N", "2i", 0.258, 0.1876, 0.8899], ["N", "2i", 0.257, 0.4942, 0.8202], ["N", "2i", 0.3723, 0.7939, 0.5552], ["H", "2i", 0.0233, 0.6718, 0.5231], ["H", "2i", 0.0903, 0.8686, 0.4272], ["H", "2i", 0.1486, 0.9048, 0.6582], ["H", "2i", 0.3003, 0.5313, 0.3834], ["H", "2i", 0.4184, 0.3111, 0.5691], ["H", "2i", 0.3445, 0.7304, 0.2884], ["H", "2i", 0.5047, 0.0433, 0.1953]], "relaxed_in": "r²SCAN+rVV10", "starting_structure": "a measured one from the Crystallography Open Database"}, "values": {"sites": {"Cd": {"Vzz_1e21_V_per_m2": 2.52, "asymmetry": 0.98}, "C1": {"Vzz_1e21_V_per_m2": 3.39, "asymmetry": 0.19}, "C2": {"Vzz_1e21_V_per_m2": -2.78, "asymmetry": 0.19}, "C3": {"Vzz_1e21_V_per_m2": -2.87, "asymmetry": 0.24}, "C4": {"Vzz_1e21_V_per_m2": 3.54, "asymmetry": 0.62}, "C5": {"Vzz_1e21_V_per_m2": 3.24, "asymmetry": 0.15}, "O": {"Vzz_1e21_V_per_m2": -11.6, "asymmetry": 0.71, "isotope": "17O", "quadrupole_coupling_size_MHz": 7.21, "highest_NQR_line_MHz": 2.0}, "N1": {"Vzz_1e21_V_per_m2": -2.6, "asymmetry": 0.95, "Vzz_axis": "towards a neighbouring C", "isotope": "14N", "quadrupole_coupling_size_MHz": 1.29, "highest_NQR_line_MHz": 1.27}, "N2": {"Vzz_1e21_V_per_m2": -3.1, "asymmetry": 0.74, "Vzz_axis": "towards a neighbouring C", "isotope": "14N", "quadrupole_coupling_size_MHz": 1.53, "highest_NQR_line_MHz": 1.43}, "N3": {"Vzz_1e21_V_per_m2": 7.9, "asymmetry": 0.39, "Vzz_axis": "at 27° to its shortest bond (to C)", "isotope": "14N", "quadrupole_coupling_size_MHz": 3.91, "highest_NQR_line_MHz": 3.31}, "N4": {"Vzz_1e21_V_per_m2": -7.29, "asymmetry": 0.09, "Vzz_axis": "at 89° to its shortest bond (to C)", "isotope": "14N", "quadrupole_coupling_size_MHz": 3.6, "highest_NQR_line_MHz": 2.79}, "H1": {"Vzz_1e21_V_per_m2": 2.75, "asymmetry": 0.08, "isotope": "2H", "quadrupole_coupling_size_MHz": 0.19, "highest_NQR_line_MHz": 0.146}, "H2": {"Vzz_1e21_V_per_m2": 2.69, "asymmetry": 0.07, "isotope": "2H", "quadrupole_coupling_size_MHz": 0.186, "highest_NQR_line_MHz": 0.143}, "H3": {"Vzz_1e21_V_per_m2": 2.73, "asymmetry": 0.08, "isotope": "2H", "quadrupole_coupling_size_MHz": 0.189, "highest_NQR_line_MHz": 0.145}, "H4": {"Vzz_1e21_V_per_m2": 2.69, "asymmetry": 0.07, "isotope": "2H", "quadrupole_coupling_size_MHz": 0.186, "highest_NQR_line_MHz": 0.143}, "H5": {"Vzz_1e21_V_per_m2": 2.79, "asymmetry": 0.05, "isotope": "2H", "quadrupole_coupling_size_MHz": 0.193, "highest_NQR_line_MHz": 0.147}, "H6": {"Vzz_1e21_V_per_m2": 2.68, "asymmetry": 0.08, "isotope": "2H", "quadrupole_coupling_size_MHz": 0.185, "highest_NQR_line_MHz": 0.143}, "H7": {"Vzz_1e21_V_per_m2": 2.48, "asymmetry": 0.09, "isotope": "2H", "quadrupole_coupling_size_MHz": 0.172, "highest_NQR_line_MHz": 0.132}}}, "ground_state": {"method": "r²SCAN+rVV10", "program": "dft", "energy_above_hull_meV_per_atom": 215, "magnetic_order": "none"}, "notes_on_the_results": {"notes": ["By Löwdin's projections, N2's p orbital along the axis of Vzz holds 1.44 electrons, and the two across it 1.26 each on average; N3's p orbital along the axis of Vzz holds 1.13 electrons, and the two across it 1.49 each on average; N4's p orbital along the axis of Vzz holds 1.53 electrons, and the two across it 1.18 each on average. These counts move charge from anions to cations, so they compare only between sites with like neighbours, and to about 0.03 electron. In our tests such counts followed large changes of a gradient, but not always those of about 10%.", "Where the asymmetry is near 1, Vzz's sign and axis say little.", "The remaining notes are on the crystal's structure and ground state.", "Its volume ends 10% smaller and its cell's c ends 6% shorter than in the measured structure from which it began. The calculation leaves out thermal and zero-point expansion."]}, "run_times": {"this_property": ["r²SCAN+rVV10 single point with electric field gradients (35 atoms, 120 k-points): 19 s on 16 vCPUs (AMD EPYC).", "r²SCAN+rVV10 single point (35 atoms, 120 k-points): 20 s on 16 vCPUs (AMD EPYC).", "Together these used 10 vCPU-minutes."]}}